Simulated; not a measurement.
{"formula": "Mg3WO6", "space_group": "R-3", "property": "point defect", "of": {"defect": "F on O's site", "site": ["O", "18f", 0.0248, 0.1979, 0.3974]}, "method": {"name": "HSE06 supercell at one k-point, with the atoms held where r²SCAN left them after a search in PBEsol, and corrected for its size", "program": "VASP 6.6.1, with our DFT code for the band gap and the permittivities, and pydefect 0.10.1 for the correction"}, "notes": ["Charges from +1 to −1 were calculated, in a supercell of 80 atoms whose images lie 10.2 Å apart. There, at one mean-value k-point, away from Γ, VASP relaxed eleven defect structures with PBEsol, and then, with r²SCAN, the best at each charge that the defect held. A relaxation stops, often at its first step in the second functional, once it is predicted to gain under 4 meV more in the first or 8 meV in the second, and that gain is counted. One that runs out of steps may have up to 50 meV left. The size correction (after Kumagai and Oba) uses a static permittivity of 15 to 22 by axis. Of two sites it is on the one that is lowest at a charge of +1, by 0.22 eV in PBEsol. Its other charges were started only there, and on another site its levels may differ.", "Only the nearest neighbours are listed, so longer bonds may be left out.", "In such a compound of W, HSE06's gap may be too wide as well as too narrow, and the levels' depths err with it.", "The remaining notes are on the crystal's structure and ground state.", "In a wide-gap oxide of Ti, V, Nb, Ta, Mo or W, the gap in r²SCAN is typically 0 to 15% below the measured edge of absorption, by our tests.", "With spin–orbit coupling a gap in r²SCAN is usually too narrow, so it needn't be nearer the real one than the gap without."], "caution": "Some of these results are doubtful; see the notes after them.", "structure": {"cell": {"a": 8.619, "c": 10.155}, "sites": [["Mg", "18f", 0.0423, 0.2698, 0.2075], ["W", "3a", 0, 0, 0], ["W", "3b", 0, 0, 0.5], ["O", "18f", 0.0211, 0.1862, 0.8859], ["O", "18f", 0.0248, 0.1979, 0.3974]], "relaxed_in": "r²SCAN", "starting_structure": "a calculated one from the Alexandria database"}, "values": {"host_band_gap_eV": 4.81, "stable_charges": [1, 0], "further_charges_may_be_stable": true, "transition_levels": [{"charges": "+1/0", "above_valence_band_eV": 4.04, "below_conduction_band_eV": 0.76}]}, "ground_state": {"method": "r²SCAN", "program": "our DFT code", "energy_above_hull_meV_per_atom": 33, "magnetic_order": "none"}, "notes_on_the_results": {"notes": ["VASP then ran HSE06 on two of the defect's structures and on the perfect cell, with the atoms held. Those are the states that were stable in r²SCAN or might become so, and the hybrid hasn't tested any other charge. The valence-band top is the perfect cell's highest level, moved by r²SCAN's step from its k-point to the true top, and the gap of 4.8 eV is HSE06's by our DFT code. These values leave out spin–orbit coupling, which narrows the ground state's gap by 0.10 eV.", "As the Fermi level rises through the gap, the defect's charge goes from +1 to 0. (+1/0) lies 4.04 eV above the valence-band top and 0.76 eV below the conduction-band bottom. No negative state was found to be stable in the gap (but no starting structure put a second electron into the first one's distortion).", "Counting from the valence-band top, the study from r²SCAN's energies, in the same gap, has (+1/0) at 3.58 eV. That study's energy at a charge of 0 isn't plain r²SCAN's, whose self-interaction tends to spread a carrier. The trapped electron's energy is taken from its orbital, as calculated in the same structure without that carrier.", "At a charge of +1, it has 3 Mg at 2.02 to 2.29 Å and 1 W at 2.22 Å, where O had 1 W at 1.92 Å and 3 Mg at 2.01 to 2.22 Å. At a charge of 0, with one unpaired electron and 83% of the atoms' spin on one W, it has 3 Mg at 2.01 to 2.27 Å and 1 W at 2.20 Å, where O had 1 W at 1.92 Å and 3 Mg at 2.01 to 2.22 Å.", "With self-interaction taken out, the study in r²SCAN traps an electron 1.23 eV from the conduction-band bottom, at a charge of 0. Methods can differ by half an eV or more on such a carrier, even on one structure.", "At a charge of −1 the extra electrons spread widely from each of the search's usual starting structures that settled in PBEsol, whose conduction band lies too low. A DX centre isn't ruled out."], "on_the_method": {"known_error": "Twenty donors' levels were 0.13 eV from measured ones on average, but the eight deeper than 0.1 eV were 0.3 off and the worst 1.2."}}, "run_times": {"this_property": ["Our DFT code, r²SCAN single point (20 atoms, 54 k-points): 12 s on 4 vCPUs (AMD EPYC).", "Our DFT code, HSE06 single point with band energies (20 atoms, 3×3×3 k-mesh, bands at 5 k-points): 60 s on 16 vCPUs (AMD EPYC).", "Our DFT code, r²SCAN single point with band energies (20 atoms, 108 k-points, bands at 4 k-points): 12 s on 4 vCPUs (AMD EPYC).", "Our DFT code, r²SCAN DFPT Γ-point phonons, permittivity and Born charges with their ground state (20 atoms, 54 k-points, further k-points of its own for the field's response): 34 s on 16 vCPUs (AMD EPYC).", "pydefect, finite-size charge corrections, 14 runs: 2 to 3 s each on 4 vCPUs, summing to 31 s.", "Its runs, timed or not, include those on the perfect crystal, and the semilocal search for the defect's structures."]}}